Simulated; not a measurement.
{"formula": "YTe3", "space_group": "Cmcm", "property": "sound speeds, the Debye temperature, and rough estimates of the thermal conductivity", "method": {"name": "Christoffel's equation for sound, starting from the crystal as relaxed in PBE+D3", "program": "dft", "run_in": "PBE+D3", "by_quantity": ["Debye temperature, longitudinal speed of sound, transverse speed of sound: PBE+D3, from the elastic constants"], "in_general": "The elastic constants, from strained cells in the ground state's own method, give the speeds and the Debye temperature. Cahill's model gives the conductivity of a glass, and Slack's formula a rough one for the crystal, with no scattering calculated and the anharmonicity guessed from Poisson's ratio. In our test on 51 measured crystals, with r²SCAN's elastic constants, Slack's was typically off by a factor of 2.6, either way. The ground state's own program gives the stresses. Our own scripts fit the elastic constants to them, and apply the published formulas."}, "caution": "Some of these results are doubtful; see the notes after them.", "values": {"longitudinal_sound_speed_of_a_polycrystal_in_km/s": 3.53, "shear_sound_speed_of_a_polycrystal_in_km/s": 1.98, "Debye_mean_of_the_sound_speeds_in_km/s": 2.12, "highest_sound_speed_in_any_direction_in_km/s": 4.64, "lowest_sound_speed_in_any_direction_in_km/s": 1.53, "acoustic_impedance_of_a_polycrystal_in_MRayl": 23.9, "Debye_temperature_from_the_elastic_constants_in_K": 206, "least_lattice_thermal_conductivity_at_300_K_by_Cahill's_model_in_W/(m_K)": 0.43, "lattice_thermal_conductivity_at_300_K_by_Slack's_formula_in_W/(m_K)": null}, "structure": {"cell": {"a": 4.234, "b": 25.165, "c": 4.347}, "sites": [["Y", "4c", 0, 0.1688, 0.25], ["Te", "4c", 0, 0.2946, 0.25], ["Te", "4c", 0, 0.5704, 0.25], ["Te", "4c", 0, 0.929, 0.25]], "relaxed_in": "PBE+D3", "starting_structure": "a calculated one from the Materials Project"}, "notes_on_the_results": {"notes": ["Sound, from the elastic constants by the DFT code's PBE+D3: in a polycrystal 3.53 km/s lengthwise and 1.98 in shear, from a bulk modulus of 48.8 GPa, a shear modulus of 26.5 GPa and a density of 6.76 g/cm³. Its acoustic impedance is 23.9 MRayl.", "The three waves' speeds in km/s are 3.90, 2.90 and 1.65 along a; 3.16, 1.65 and 1.59 along b; 3.97, 2.90 and 1.59 along c. Over all directions they range from 1.53 to 4.64.", "Debye temperature: 206 K, from a mean speed of 2.12 km/s, which is over the single crystal's directions and weights the slowest waves most.", "Cahill's model gives 0.43 W/(m K) at 300 K for the conductivity that its lattice would have as a glass, which is roughly the least that it could have.", "In PBE+D3 it is a metal, whose electrons carry and scatter heat, so Slack's estimate is left out.", "A strain moves atoms by up to 0.07 Å, so a constant may depend on the strain's size."]}, "run_times": {"this_calculation": ["PBE+D3 relaxation in a fixed cell for the elastic constants, 7 runs (8 atoms, 16×16×16 k-mesh): from 73 s (3 steps) to 8.0 min (6 steps) on 16 vCPUs, summing to 32 min.", "PBE+D3 single point for the elastic constants (8 atoms, 16×16×16 k-mesh): 19 s on 16 vCPUs (AMD EPYC).", "Together these used 8.6 vCPU-hours."]}}